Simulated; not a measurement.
{"material": "amorphous Si₉₁O₉ at 2.358 g/cm³", "family": "covalent amorphous films", "design": {"base": "Si", "second": "O", "second_percent": 9, "third": null, "third_percent": 0, "fourth": null, "fourth_percent": 0, "packing": 100}, "nominal_atomic_percent": {"O": 9.0, "Si": 91.0}, "method": "One cell of this glass, which learned potentials quenched from the melt and DFT then relaxed. One cell's values scatter about the glass's. Springs hindered gas molecules from forming while it was hot, and where there is Si they also hinder any O from bonding to C or H. The density is an input. So fast a quench leaves far more dangling bonds than a real film has, and the composition may really crystallise or unmix. VASP then calculated the cells in r²SCAN+rVV10 at one k-point, without spin. A cell counts as relaxed if no force is over 0.15 eV/Å. A learned potential proposes how the ions follow a strain or a field, and directions in which it slides are pinned. That can leave one cell's modulus a fifth too high. The moduli are Voigt's averages, an upper bound. Neighbours are counted within 0.4 Å of the sum of their covalent radii but not across four-membered rings, and their means are over the atoms other than hydrogen. The mean bond length averages each kind of bond's median, and leaves out bonds to hydrogen. The formation energy is from the elements' crystals and molecules, whose runs had their own cutoff and k-meshes, with no correction. The electrons' responses are plain r²SCAN's. The spectrum is of independent electrons on a finer mesh, with the empty bands raised by HSE06's shift. The index is at 633 nm, from ε∞ in a finite field, with that spectrum's dispersion. A defect's absorption can pull a cell's index below √ε∞.", "check_against_measurements": {"summary": "Against measurements on deposited films, at their measured densities, this method's mean error, and its root-mean-square error in a change, were: Young's modulus 15% high and 31% (9 cases, and 4 with no value); index 31% high and 76% (10 cases, and 7 with no value); dielectric constant κ 4% low and 23% (13 cases, and 1 with no value). Over amorphous materials of all sorts, they were 1% high and 2% for 50 bond lengths, and 1% high and 13% for 53 coordination numbers. The index did no better than predicting no change. No formation energy or thermal conductivity was compared.", "properties": {"Young's modulus": {"bar": "missed, with an error in a change of 31%, against a bar of 22% and 143% for predicting no change", "least_change_taken_as_resolved": "37%"}, "dielectric constant κ": {"bar": "missed, with an error in a change of 23%, against a bar of 15% and 40% for predicting no change", "least_change_taken_as_resolved": "27%"}, "mean bond length": {"bar": "missed, with an error in a change of 2.7% among films, against a bar of 2% and 22% for predicting no change", "least_change_taken_as_resolved": "4%"}, "mean coordination number": {"bar": "missed, with an error in a change of 13% (15% among films), against a bar of 10% and 69% for predicting no change", "least_change_taken_as_resolved": "17%"}}, "failed": {"refractive index": "an error in a change of 76%, against a bar of 3.5% and 18% for predicting no change"}}, "atoms_in_the_cell": {"O": 9, "Si": 91}, "density_g_per_cm3": 2.358, "youngs_modulus_gpa": 108.432, "mean_coordination": 3.84, "mean_bond_length_angstrom": 2.279, "formation_energy_ev_per_atom": -0.102, "pressure_gpa": 1.616, "bulk_modulus_gpa": 81.678, "shear_modulus_gpa": 42.398, "hse06_gap_between_levels_at_gamma_ev": 0.242, "failures": ["It gave no response to a field. Its gap in r²SCAN is under 0.25 eV, which is too narrow for a finite field."], "structure_from_the_learned_potential": {"cubic_cell_side_angstrom": 12.388, "positions_angstrom": {"O": [[5.797, 11.444, 0.999], [7.335, 8.336, 10.97], [8.61, 6.327, 0.818], [5.87, 9.552, 9.168], [8.73, 3.81, 12.272], [7.504, 10.908, 10.847], [10.772, 5.292, 11.862], [5.163, 9.725, 11.592], [8.467, 5.965, 10.722]], "Si": [[3.055, 1.921, 12.276], [0.55, 5.844, 1.16], [1.978, 7.46, 10.858], [11.484, 2.599, 9.883], [5.397, 9.265, 6.085], [1.342, 9.269, 9.547], [5.349, 5.927, 12.145], [2.647, 5.437, 2.155], [12.007, 4.305, 6.542], [8.799, 11.96, 10.918], [2.62, 4.709, 4.429], [11.687, 0.2, 0.861], [8.495, 0.698, 0.55], [12.259, 8.29, 6.384], [4.026, 5.244, 8.232], [4.689, 2.242, 5.958], [5.412, 10.673, 8.035], [6.489, 9.674, 10.661], [7.929, 0.734, 4.57], [0.734, 8.058, 0.469], [2.793, 6.101, 6.411], [6.279, 6.088, 8.664], [0.051, 2.246, 3.174], [9.761, 3.892, 6.727], [0.353, 4.272, 4.368], [8.066, 8.928, 2.778], [10.891, 11.69, 7.957], [9.008, 0.475, 8.726], [9.516, 9.622, 1.11], [6.095, 5.765, 3.179], [6.792, 0.142, 8.257], [1.983, 0.882, 3.306], [10.634, 9.252, 7.791], [5.311, 1.928, 11.673], [4.422, 9.035, 2.323], [11.248, 0.92, 4.703], [9.613, 9.229, 4.468], [10.996, 11.304, 11.451], [9.492, 2.733, 0.911], [0.389, 2.629, 7.894], [5.171, 11.88, 4.357], [0.593, 6.244, 7.343], [3.582, 2.565, 3.896], [9.662, 5.645, 3.624], [5.748, 4.11, 6.768], [6.617, 5.808, 5.431], [9.677, 11.597, 4.229], [2.855, 11.534, 4.592], [5.845, 1.977, 9.405], [4.519, 6.766, 1.785], [6.081, 9.782, 3.793], [0.006, 0.58, 6.696], [9.459, 2.391, 4.983], [11.768, 8.369, 4.042], [3.669, 3.353, 1.654], [12.219, 4.422, 11.536], [9.331, 2.834, 8.757], [0.251, 6.251, 9.723], [3.263, 8.326, 5.857], [1.702, 9.369, 7.221], [12.082, 0.136, 9.838], [2.435, 3.347, 8.766], [9.184, 5.352, 12.037], [6.744, 7.589, 6.896], [1.225, 11.674, 1.691], [3.378, 11.922, 8.415], [2.117, 3.712, 11.038], [11.824, 2.526, 0.86], [1.832, 11.506, 10.141], [9.002, 3.521, 3.04], [7.123, 3.814, 8.677], [8.955, 5.876, 5.827], [6.099, 1.338, 3.149], [0.828, 9.416, 2.45], [8.982, 8.18, 6.531], [4.555, 10.529, 0.484], [11.157, 9.023, 11.933], [11.847, 6.115, 3.211], [2.676, 11.922, 12.287], [6.259, 0.63, 0.949], [8.084, 6.659, 2.352], [9.819, 11.733, 1.913], [3.498, 5.647, 10.709], [7.019, 6.751, 10.734], [2.684, 9.32, 3.797], [5.743, 3.791, 0.576], [3.92, 1.754, 8.147], [6.687, 3.576, 2.689], [1.903, 11.591, 6.678], [11.5, 8.314, 9.745], [6.257, 0.583, 6.081]]}}, "structure_relaxed_by_dft": {"cubic_cell_side_angstrom": 12.388, "positions_angstrom": {"O": [[5.825, 11.413, 1.01], [7.359, 8.344, 10.982], [8.597, 6.34, 0.811], [5.881, 9.542, 9.169], [8.721, 3.822, 12.289], [7.494, 10.923, 10.848], [10.772, 5.301, 11.857], [5.166, 9.705, 11.599], [8.469, 5.974, 10.718]], "Si": [[3.081, 1.902, 12.255], [0.554, 5.829, 1.151], [1.956, 7.46, 10.805], [11.533, 2.604, 9.853], [5.371, 9.271, 6.094], [1.33, 9.29, 9.525], [5.369, 5.919, 12.18], [2.634, 5.395, 2.168], [12.008, 4.314, 6.516], [8.806, 11.961, 10.903], [2.594, 4.723, 4.442], [11.728, 0.218, 0.809], [8.528, 0.696, 0.537], [12.229, 8.296, 6.365], [3.99, 5.221, 8.216], [4.713, 2.274, 5.957], [5.412, 10.677, 8.051], [6.493, 9.672, 10.667], [7.956, 0.707, 4.584], [0.753, 8.036, 0.446], [2.778, 6.119, 6.397], [6.249, 6.074, 8.711], [0.044, 2.273, 3.134], [9.765, 3.886, 6.726], [0.329, 4.282, 4.347], [8.004, 8.934, 2.767], [10.9, 11.695, 7.949], [9.023, 0.475, 8.706], [9.503, 9.632, 1.119], [6.087, 5.761, 3.206], [6.798, 0.149, 8.254], [1.963, 0.911, 3.319], [10.593, 9.271, 7.778], [5.334, 1.914, 11.673], [4.382, 9.023, 2.327], [11.291, 0.912, 4.68], [9.591, 9.208, 4.44], [11.009, 11.274, 11.451], [9.464, 2.749, 0.945], [0.405, 2.637, 7.856], [5.143, 11.914, 4.36], [0.568, 6.259, 7.333], [3.553, 2.605, 3.923], [9.653, 5.643, 3.604], [5.815, 4.105, 6.784], [6.609, 5.826, 5.451], [9.71, 11.577, 4.23], [2.834, 11.547, 4.595], [5.865, 1.996, 9.408], [4.496, 6.753, 1.816], [6.031, 9.797, 3.793], [0.026, 0.582, 6.69], [9.487, 2.363, 5.004], [11.764, 8.362, 4.019], [3.689, 3.323, 1.652], [12.236, 4.437, 11.548], [9.367, 2.835, 8.767], [0.198, 6.236, 9.712], [3.237, 8.349, 5.871], [1.66, 9.389, 7.208], [12.081, 0.149, 9.843], [2.453, 3.327, 8.768], [9.185, 5.359, 12.037], [6.704, 7.594, 6.919], [1.233, 11.663, 1.684], [3.39, 11.92, 8.44], [2.111, 3.704, 11.037], [11.788, 2.54, 0.845], [1.834, 11.521, 10.155], [8.982, 3.513, 3.08], [7.162, 3.82, 8.726], [8.963, 5.863, 5.81], [6.168, 1.299, 3.132], [0.841, 9.411, 2.424], [8.947, 8.16, 6.522], [4.562, 10.52, 0.495], [11.154, 9.006, 11.926], [11.83, 6.11, 3.186], [2.688, 11.913, 12.294], [6.299, 0.598, 0.938], [8.068, 6.665, 2.351], [9.871, 11.754, 1.912], [3.516, 5.656, 10.743], [7.021, 6.759, 10.772], [2.66, 9.33, 3.814], [5.76, 3.776, 0.6], [3.949, 1.744, 8.142], [6.67, 3.565, 2.744], [1.921, 11.608, 6.691], [11.493, 8.329, 9.721], [6.267, 0.58, 6.077]]}}, "run_times": ["melt and quenches on learned NEPs in LAMMPS, and an anneal on PET-MAD-S 1.6, 6 runs (100 atoms): 3,847 to 5,783 s each on 4 vCPUs (AMD EPYC).", "r²SCAN+rVV10 relaxation in VASP, 6 runs (100 atoms): 379 to 1,628 s each on 16 vCPUs (AMD EPYC, Intel Xeon).", "r²SCAN response to a field in VASP (100 atoms): 2,830 s on 16 vCPUs (AMD EPYC).", "r²SCAN+rVV10 force constants in VASP (100 atoms): 1,842 s on 16 vCPUs (AMD EPYC).", "r²SCAN+rVV10 elastic constants in VASP, 6 runs (100 atoms): 946 to 4,156 s each on 16 vCPUs (AMD EPYC, Intel Xeon).", "HSE06 levels in VASP, 4 runs (100 atoms): 113 to 940 s each on 16 vCPUs (AMD EPYC, Intel Xeon).", "r²SCAN optical spectrum in VASP, 4 runs (100 atoms): 580 to 1,280 s each on 16 vCPUs (AMD EPYC, Intel Xeon).", "r²SCAN response to a field in VASP, with no result, 3 runs: 105 to 154 s each on 16 vCPUs (AMD EPYC)."]}